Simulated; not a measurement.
{"formula": "Au2SbS2", "space_group": "C2/m", "property": "dielectric response", "method": {"name": "r²SCAN perturbation theory for the field, and r²SCAN+rVV10 finite displacements for the vibrations, at 0 K", "program": "dft", "known_error": "In our tests against measurements, in r²SCAN, electronic permittivities over 5, in transition metals' compounds, were typically 16% too high (12 crystals), and static ones under 20 in those compounds were 13% off (10, mostly measured at room temperature)."}, "notes": ["In our tests on crystals that have gaps under 1.5 eV and no Pb or Bi, the electronic permittivity was up to 40% off.", "The indices and the reflectance, at normal incidence, hold well below the gap and above the vibrations, and the polarisability is by Clausius and Mossotti's relation. A single permittivity is a mean over directions, and the single index and the reflectance follow from the mean electronic permittivity. The principal indices are listed lowest first, and the birefringence is their spread.", "Tensors have x along a and y in the plane of a and b, and a Born tensor is that of the atom at its site's listed position, with a row for each direction of the field. An element's sites are numbered in the structure's order.", "The listed frequencies are harmonic, at Γ and transverse, with each degenerate set given once. Stability away from Γ wasn't calculated.", "The values leave out spin–orbit coupling.", "The remaining notes are on the crystal's structure and ground state.", "Without spin–orbit coupling, a narrow gap in r²SCAN+rVV10 of a compound of Sb, Te, Hg or Tl can be too wide as well as too narrow."], "caution": "Some of these results are doubtful; see the notes after them.", "structure": {"cell": {"a": 6.506, "b": 14.528, "c": 5.139, "beta": 94.18}, "sites": [["Au", "4e", 0.25, 0.25, 0], ["Au", "4h", 0, 0.1323, 0.5], ["Sb", "4i", 0.2101, 0, 0.9407], ["S", "8j", 0.2046, 0.3746, 0.7256]], "relaxed_in": "r²SCAN+rVV10", "starting_structure": "a calculated one, made by putting other elements into a structure from the Materials Project or the Crystallography Open Database and relaxing it with the learned potential PET-OMat"}, "values": {"static_permittivity": 11.8, "electronic_permittivity": 9.61, "ionic_permittivity": 2.14, "refractive_index": 3.1, "principal_refractive_indices": [3.003, 3.089, 3.207], "birefringence": 0.204, "reflectance_below_the_gap": 0.262, "electronic_polarisability_Å3_per_formula_unit": 21.4, "static_permittivity_tensor": [[10.4, 0, 1.1], [0, 11.6, 0], [1.1, 0, 13.2]], "electronic_permittivity_tensor": [[9.06, 0, 0.22], [0, 9.54, 0], [0.22, 0, 10.2]], "born_charges_e": [{"site": "Au1", "mean": 0.16, "tensor": [[0.26, 0.06, -0.09], [0, 0.23, -0.56], [0.14, -0.53, 0]]}, {"site": "Au2", "mean": 0.08, "tensor": [[0.43, 0, -0.74], [0, -0.34, 0], [-1.17, 0, 0.14]]}, {"site": "Sb", "mean": 2.29, "tensor": [[0.79, 0, 0.89], [0, 3.07, 0], [0.49, 0, 3.02]]}, {"site": "S", "mean": -1.27, "tensor": [[-0.74, -0.23, -0.03], [-0.06, -1.48, -0.8], [0.27, -0.6, -1.58]]}], "infrared_active_frequencies_cm-1": [37, 40, 48, 52, 66, 74, 79, 99, 104, 275, 277, 312, 315, 351, 351], "permittivity_that_each_adds": [0.07, 0.0, 0.34, 0.0, 0.45, 0.07, 0.01, 0.33, 0.09, 0.19, 0.24, 0.09, 0.17, 0.1, 0.0], "other_optical_frequencies_cm-1": [31, 58, 63, 80, 99, 187, 261, 269, 298, 317, 344, 360], "highest_polar_longitudinal_frequency_cm-1": 357}, "ground_state": {"method": "r²SCAN+rVV10", "program": "dft", "energy_above_hull_meV_per_atom": 34, "magnetic_order": "none"}, "notes_on_the_results": {"notes": ["The least direct gap is only 1.23 eV in r²SCAN+rVV10, whose gaps are usually too narrow, so the electronic permittivity and the figures that grow with it may be too large. In our tests r²SCAN's ε∞ was 7% above measurement in GaAs, but 29% in Cu₂O, whose band edge has d states.", "Of the 2.14 that the ions add to the mean permittivity, 0.45 comes from the vibration at 66 cm⁻¹ (kinetic energy 72% Au and 25% Sb), 0.34 from that at 48 cm⁻¹ (71% Sb and 27% Au) and 0.33 from that at 99 cm⁻¹ (66% Sb and 26% Au). The polar vibrations' mean frequency, weighted by what each adds and taken over inverse squares, is 81 cm⁻¹. That leaves out those under 48 cm⁻¹, which together add only 0.07.", "The lowest optical vibration's kinetic energy is 80% Au and 15% S, and the highest one's 100% S.", "The structure's symmetry forbids piezoelectricity."]}, "run_times": {"this_property": ["r²SCAN+rVV10 finite-difference Γ-point phonons with their ground state (10 atoms, 90 k-points): 51 s on 16 vCPUs (AMD EPYC).", "r²SCAN DFPT permittivity and Born charges with their ground state (10 atoms, 90 k-points, 720-point k-mesh for the density and further k-points of its own for the field's response): 3.0 min on 16 vCPUs (Intel Xeon).", "Together these used 61 vCPU-minutes."]}}